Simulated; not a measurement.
{"formula": "AgCuPtF6", "space_group": "P4_2nm", "property": "magnetic ground state among collinear orders", "method": {"name": "r²SCAN+U (U = 3 eV on Cu)", "program": "dft", "known_error": "It can choose the wrong order, or give one to a crystal that really has none, and on three antiferromagnets of divalent Cu in our tests, r²SCAN with a U made the strongest coupling 1.3 to 1.9 times the measured one. Its competing phases and elements may have used any of our builds. Put on one zero, their energies agreed within 0.13 meV per atom in nine of ten, but about one magnetic run in fifty ended in another state."}, "notes": ["The values leave out spin–orbit coupling.", "r²SCAN+U puts Cu's and Ag's filled d levels too high, so such a compound's gap is typically 1 to 2 eV too narrow, and can close."], "values": {"magnetic_order": "none", "kind_of_order_is_decided_in_this_method": true, "net_moment_μB_per_formula_unit": 0.0}, "structure": {"cell": {"a": 5.006, "c": 10.127}, "sites": [["Ag", "2a", 0, 0, 0], ["Cu", "2a", 0, 0, 0.3253], ["Pt", "2a", 0, 0, 0.6661], ["F", "4c", 0.176, 0.176, 0.5154], ["F", "4c", 0.1971, 0.1971, 0.8052], ["F", "4c", 0.2215, 0.2215, 0.1752]], "relaxed_in": "r²SCAN+U (U = 3 eV on Cu)", "starting_structure": "a calculated one from the Alexandria database"}, "ground_state": {"method": "r²SCAN+U", "program": "dft", "energy_above_hull_meV_per_atom": 121}, "notes_on_the_results": {"notes": ["No lower state came from starting with parallel or opposed spins."]}}